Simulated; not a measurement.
{"formula": "Rb2MgH4", "space_group": "Pnma", "property": "spin–orbit splittings at the band edges", "method": {"name": "r²SCAN with spin–orbit coupling", "program": "dft", "known_error": "In our tests on 11 semiconductors with no atom heavier than tellurium, r²SCAN's split-off energies were typically 5% under the measured ones (in Carrier and Wei, arXiv:cond-mat/0403409), while its gaps are usually too narrow, and its spin splittings have had only one test against measurement (Sakano et al., arXiv:1205.3005)."}, "notes": ["The bands, and so the gap, were made self-consistent with spin–orbit coupling, with no atom moved.", "The crystal has an inversion, which with time reversal keeps every level twofold, so no band's spins are split.", "Coordinates of k are in the reciprocal axes of the conventional cell.", "The remaining notes are on the crystal's structure and ground state.", "The gap in r²SCAN is typically 20 to 30% too narrow, by our tests."], "values": {"r²SCAN_gap_without_the_coupling_eV": 4.44, "r²SCAN_gap_with_the_coupling_eV": 4.44, "valence_top_at": "near k = (0, 0.21, 0)", "conduction_bottom_at": "zone-boundary point k = (0, 0.5, 0.5)", "valence_spin_splitting_meV": 0, "valence_spin_splitting_coefficient_α_eV_Å": 0, "conduction_spin_splitting_meV": 0, "conduction_spin_splitting_coefficient_α_eV_Å": 0}, "structure": {"cell": {"a": 8.136, "b": 6.319, "c": 11.138}, "sites": [["Rb", "4c", 0.009, 0.25, 0.1979], ["Rb", "4c", 0.3462, 0.25, 0.9151], ["Mg", "4c", 0.2762, 0.25, 0.5794], ["H", "4c", 0.188, 0.25, 0.4259], ["H", "4c", 0.5013, 0.25, 0.5801], ["H", "8d", 0.1935, 0.0126, 0.6534]], "relaxed_in": "r²SCAN", "starting_structure": "a calculated one from the Materials Project"}, "ground_state": {"method": "r²SCAN", "program": "dft", "energy_above_hull_meV_per_atom": 27, "magnetic_order": "none"}, "notes_on_the_results": {"notes": ["Without the coupling, neither edge is a threefold level that lies clear of the other bands, so no split-off energy is given.", "The remaining notes are on the crystal's structure and ground state.", "The crystal lies 27 meV per atom above another structure of this formula, one built by analogy in space group I4/mmm."]}, "run_times": {"this_property": ["r²SCAN+SOC single point with band energies (28 atoms, 16 k-points, with a search for the band edges over many further k-points): 26 s on 16 vCPUs (AMD EPYC)."]}}